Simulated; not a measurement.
{"formula": "Ca2SI2", "space_group": "R-3m", "property": "refractive index and optical absorption", "method": {"name": "r²SCAN with spin–orbit coupling, by independent particles, with the shift that would give HSE06's gap without the coupling, and without excitons, local fields or phonons", "program": "dft", "known_error": "In our tests it missed 15 measured gaps of compounds of Tl, Pb or Bi by 0.4 eV on average, mostly too low, and eight refractive indices were 4% too high."}, "notes": ["Each transition is smeared by 0.1 eV, which limits how well an onset is placed.", "Local fields would lower the index and the absorption most for light polarised perpendicular to its layers. In our tests on four layered semiconductors, that index less the one within the layers was 0.2 to 0.6 too high, so a large birefringence may be half the real one, and a small one many times too small or of the wrong sign.", "The onsets share the error of HSE06's gap. In our tests on 150 semiconductors to which it gave 1 to 4 eV, HSE06 missed the measured gap by 0.3 eV on average, and was up to about 1 eV too narrow in ionic ones.", "The remaining notes are on the crystal's structure and ground state.", "The gap in r²SCAN+rVV10 is typically 20 to 30% too narrow, by our tests.", "With spin–orbit coupling a gap in r²SCAN+rVV10 is usually too narrow, so it needn't be nearer the real one than the gap without."], "values": {"refractive_index_at_long_wavelengths": 2.03, "electronic_permittivity": 4.12, "refractive_index_at_589_nm": 2.1, "birefringence_at_long_wavelengths": 0.002, "birefringence_at_589_nm": 0.002, "abbe_number": 21, "onset_of_direct_absorption_at_1_per_μm_eV": 4.15, "onset_above_band_gap_eV": 0.76, "onset_of_direct_absorption_at_10_per_μm_eV": 4.51, "direct_absorption_at_589_nm_per_μm": 0, "efficiency_of_an_ideal_solar_cell_0.5_μm_thick_by_direct_absorption_percent": 0.0}, "structure": {"cell": {"a": 4.224, "c": 31.203}, "sites": [["Ca", "6c", 0, 0, 0.3839], ["S", "3a", 0, 0, 0], ["I", "6c", 0, 0, 0.2224]], "relaxed_in": "r²SCAN+rVV10", "starting_structure": "a calculated one from the Alexandria database"}, "ground_state": {"method": "r²SCAN+rVV10", "program": "dft", "energy_above_hull_meV_per_atom": 37, "magnetic_order": "none"}, "notes_on_the_results": {"notes": ["Every transition is moved up by 0.64 eV, which without the coupling would make the least direct gap 4.37 eV, as in HSE06. The coupling narrows r²SCAN's least direct gap by 0.22 eV, to 3.51 eV, which the shift makes 4.15 eV. It narrows r²SCAN's band gap by 0.31 eV, and the same change turns the 3.70 eV in HSE06 into 3.39 eV.", "Up to 11 eV, the mean ε₂, smoothed by 0.1 eV, has peaks of 6.2 at 6.3 eV and 7.0 at 8.3 eV.", "Without the coupling, by the same functional and shift, absorption would reach 1 per μm at 4.37 eV, which is 0.67 eV above its band gap of 3.70 eV; the index at 589 nm would be 2.09; the Abbe number would be 21.6; a film's efficiency would be 0.0%."]}, "run_times": {"this_property": ["r²SCAN single point, 2 runs (5 atoms): 5 s (64 k-points) and 7 s (338 k-points) on 4 vCPUs (Intel Xeon).", "r²SCAN single point with band energies, 3 runs (5 atoms, 64 k-points): from 5 s (bands at 20 k-points) to 9 s (bands at 60 k-points) on 4 vCPUs (Intel Xeon), summing to 20 s.", "HSE06 single point with band energies (5 atoms, 49 k-points, bands at 3 k-points): 14 s on 16 vCPUs (Intel Xeon).", "r²SCAN+SOC single point with band energies (5 atoms, 64 k-points, with a search for the band edges over many further k-points): 11 s on 16 vCPUs (Intel Xeon).", "r²SCAN+SOC single point with independent-particle optics (5 atoms, 100 k-points, 12,500-point k-mesh for the optics, 138 bands): 8.5 min on 16 vCPUs (Intel Xeon).", "r²SCAN single point with independent-particle optics (5 atoms, 100 k-points, 12,500-point k-mesh for the optics, 69 bands): 30 s on 16 vCPUs (AMD EPYC).", "r²SCAN single point with independent-particle optics (5 atoms, 121 k-points, 69 bands, k·p interpolation between the k-points): 28 s on 4 vCPUs (Intel Xeon).", "Together these used 2.6 vCPU-hours."]}}